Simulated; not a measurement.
{"formula": "Sc2RuB6", "space_group": "Pbam", "property": "plasma frequency and Fermi velocity", "method": {"name": "r²SCAN", "program": "The DFT code and BoltzTraP2 26.3.1", "known_error": "In our tests on 28 metals, its plasma frequencies missed the measured ones by 13% in the median and were mostly too high, most of all in the magnets Fe and FeSn, at 1.7 and 2.6 times the measured."}, "notes": ["BoltzTraP2 interpolated the bands from 1872 irreducible k-points. The sums over the Fermi surface are at 300 K, without spin–orbit coupling. The plasma frequency is Drude's, unscreened. All electrons are taken to have one mean free path λ, which isn't calculated. Correlations that make electrons heavier are left out."], "structure": {"cell": {"a": 8.848, "b": 11.155, "c": 3.477}, "sites": [["Sc", "4g", 0.056, 0.1269, 0], ["Sc", "4g", 0.1821, 0.4144, 0], ["Ru", "4g", 0.1385, 0.6797, 0], ["B", "4h", 0.0204, 0.2872, 0.5], ["B", "4h", 0.0535, 0.565, 0.5], ["B", "4h", 0.1028, 0.9718, 0.5], ["B", "4h", 0.1299, 0.8175, 0.5], ["B", "4h", 0.2065, 0.2359, 0.5], ["B", "4h", 0.2486, 0.0787, 0.5]], "relaxed_in": "r²SCAN", "starting_structure": "a calculated one from the Open Quantum Materials Database"}, "values": {"plasma_frequency_eV": 1.88, "rms_fermi_velocity_1e5_m_per_s": 3.59, "resistivity_times_mean_free_path_1e-16_ohm_m2": 55.1, "lowest_plasma_frequency_eV": 1.24, "highest_plasma_frequency_eV": 2.2, "resistivity_times_mean_free_path_along_best_axis_1e-16_ohm_m2": 41.7, "resistivity_times_mean_free_path_along_worst_axis_1e-16_ohm_m2": 104}, "ground_state": {"method": "r²SCAN", "program": "dft", "energy_above_hull_meV_per_atom": 0, "magnetic_order": "none"}, "notes_on_the_results": {"notes": ["The plasma frequency is 2.20 eV along b, 2.05 along a and 1.24 along c, with a root mean square of 1.88. On their own k-mesh, these sums have 0.10 states per eV and atom at the Fermi level.", "The resistivity times λ is 41.7 × 10⁻¹⁶ Ω m² along b, 47.8 along a and 104 along c, with a harmonic mean of 55.1."]}, "run_times": {"this_property": ["r²SCAN single point with band energies, 11 runs (36 atoms, 144 k-points): from 17 s (bands at 50 k-points) to 72 s (bands at 750 k-points) on 16 vCPUs (AMD EPYC), summing to 9.0 min.", "BoltzTraP2, band interpolation and Boltzmann transport, 5 runs (36 atoms, 7 bands): from 2 s (50 irreducible k-points) to 18 s (1,872 irreducible k-points) on 4 vCPUs, summing to 32 s.", "Together these used 2.4 vCPU-hours."]}}